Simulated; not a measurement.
{"formula": "Na2AuP", "space_group": "Cmcm", "property": "Bader charges", "method": {"name": "r²SCAN, with Bader's analysis of the density", "program": "our DFT code", "known_error": "In our tests on over 100 crystals, our DFT code's and VASP's mean charges of an element differed by 0.01 e in the median, and by about 0.3 e at most, in perchlorates, where our DFT code's match a calculation with all the electrons."}, "notes": ["A Bader charge is not an oxidation state: in a salt it's usually smaller, and in an alloy it also counts how the atoms share the space.", "Our own script averages the atoms' charges, and gives any maximum of the density on a bond between two like atoms of a non-metal or metalloid to those atoms.", "The values leave out spin–orbit coupling.", "The remaining notes are on the crystal's structure and ground state.", "With spin–orbit coupling a gap in r²SCAN is usually too narrow, so it needn't be nearer the real one than the gap without."], "values": {"mean_charges_e": {"Na": 0.82, "Au": -0.57, "P": -1.08}, "mean_basin_volumes_Å3": {"Na": 10.0, "Au": 30.6, "P": 34.7}}, "structure": {"cell": {"a": 8.644, "b": 6.858, "c": 5.755}, "sites": [["Na", "8g", 0.1785, 0.3526, 0.25], ["Au", "4a", 0, 0, 0], ["P", "4c", 0, 0.7194, 0.25]], "relaxed_in": "r²SCAN", "starting_structure": "a calculated one, made by putting other elements into a structure from the Materials Project or the Crystallography Open Database and relaxing it with the learned potential PET-OMat"}, "ground_state": {"method": "r²SCAN", "program": "our DFT code", "energy_above_hull_meV_per_atom": 0, "magnetic_order": "none"}, "notes_on_the_results": {"notes": ["The remaining notes are on the crystal's structure and ground state.", "At its size, the gap in r²SCAN is typically 20 to 40% too narrow, by our tests, and can be under half the real one."]}, "run_times": {"this_property": ["Our DFT code, r²SCAN single point with Bader charges (8 atoms, 240 k-points): 23 s on 4 vCPUs (Intel Xeon)."]}}